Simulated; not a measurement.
{"formula": "CdZnSe2", "space_group": "Cm", "property": "point defect", "of": {"defect": "Zn on Cd's site", "site": ["Cd", "2a", 0, 0, 0]}, "method": {"name": "HSE06 supercell at one k-point, with the atoms held where r²SCAN+rVV10 left them after a search in PBEsol, and corrected for its size", "program": "VASP 6.6.1, with our DFT code for the band gap and the permittivities, and pydefect 0.10.1 for the correction", "known_error": "This sort of defect wasn't checked systematically, but donors' levels deeper than 0.1 eV were 0.3 eV from measured ones on average, and anion vacancies' 0.5 eV."}, "notes": ["Charges from +2 to −2 were calculated, in a supercell of 48 atoms whose images lie 11.0 Å apart. There, at one mean-value k-point, away from Γ, VASP relaxed 15 defect structures with PBEsol, and then, with r²SCAN+rVV10, the best at each charge that the defect held. A relaxation stops, often at its first step in the second functional, once it is predicted to gain under 4 meV more in the first or 8 meV in the second, and that gain is counted. One that runs out of steps may have up to 50 meV left. The size correction (after Kumagai and Oba) uses a static permittivity of 9.7 to 9.8 by axis. Of two sites it is on the one that is lowest at a charge of 0, by 0.00 eV in PBEsol. Its other charges were started only there, and on another site its levels may differ.", "VASP then ran HSE06 on one of the defect's structures and on the perfect cell, with the atoms held. Those are the states that were stable in r²SCAN or might become so, and the hybrid hasn't tested any other charge. The valence-band top is the perfect cell's highest level, moved by r²SCAN's step from its k-point to the true top, and the gap of 1.8 eV is HSE06's by our DFT code.", "An electron that might trap itself beside it wasn't sought. Only the nearest neighbours are listed, so longer bonds may be left out.", "The remaining notes are on the crystal's structure and ground state.", "The gap in r²SCAN+rVV10 is typically 20 to 30% too narrow, by our tests."], "structure": {"cell": {"a": 13.726, "b": 4.123, "c": 7.23, "beta": 99.62}, "sites": [["Cd", "2a", 0, 0, 0], ["Cd", "2a", 0.2438, 0, 0.7335], ["Zn", "2a", 0.4926, 0, 0.484], ["Zn", "2a", 0.7485, 0, 0.2447], ["Se", "2a", 0.1949, 0, 0.0709], ["Se", "2a", 0.4381, 0, 0.7878], ["Se", "2a", 0.6731, 0, 0.5285], ["Se", "2a", 0.9295, 0, 0.3179]], "relaxed_in": "r²SCAN+rVV10", "starting_structure": "a calculated one from the Alexandria database"}, "values": {"host_band_gap_eV": 1.85, "stable_charges": [0], "transition_levels": []}, "ground_state": {"method": "r²SCAN+rVV10", "program": "our DFT code", "energy_above_hull_meV_per_atom": 10, "magnetic_order": "none"}, "notes_on_the_results": {"notes": ["The defect is neutral at every Fermi level, with no level found in the gap. No positive state was found to be stable in the gap. No negative state was found to be stable in the gap.", "Counting from the valence-band top, the study from r²SCAN+rVV10's energies, in the same gap, has no level in the gap.", "At a charge of 0, it has 4 Se at 2.46 to 2.49 Å, where Cd had 4 Se at 2.63 Å.", "The remaining notes are on the crystal's structure and ground state.", "Another structure of this formula, one built by analogy in space group I-42d, lies 5 meV per atom below the crystal."]}, "run_times": {"this_property": ["Our DFT code, r²SCAN single point, 2 runs (8 atoms): 9 s (48 k-points) and 24 s (200 k-points) on 4 vCPUs (AMD EPYC).", "Our DFT code, r²SCAN single point with band energies, 3 runs (8 atoms): from 8 s (48 k-points, bands at 5 k-points) to 26 s (48 k-points, bands at 108 k-points) on 4 vCPUs (AMD EPYC), summing to 51 s.", "Our DFT code, HSE06 single point (8 atoms, 80 k-points): 1.8 min on 16 vCPUs (AMD EPYC).", "Our DFT code, r²SCAN DFPT Γ-point phonons, permittivity and Born charges with their ground state (8 atoms, 128 k-points, 363-point k-mesh for the density and further k-points of its own for the field's response): 2.2 min on 16 vCPUs (AMD EPYC).", "pydefect, finite-size charge corrections, 14 runs: 2 s each on 4 vCPUs, summing to 28 s.", "Its runs, timed or not, include those on the perfect crystal, and the semilocal search for the defect's structures."]}}